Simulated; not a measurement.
{"formula": "C2H3ClCuN", "space_group": "Pnma", "property": "relaxed structure and formation energy", "method": {"name": "r²SCAN+rVV10", "program": "dft", "known_error": "On molecular and organic crystals with hydrogen in our tests, none with a Hubbard U, it put 14 formation energies 0.1 eV per atom below their measured enthalpies, and made volumes 5% too small, on average. Its competing phases and elements may have used any of our builds. Put on one zero, their energies agreed within 0.13 meV per atom in nine of ten, but about one magnetic run in fifty ended in another state."}, "notes": ["The hull is built from a list of measured and predicted phases of these elements, in the same method. Most of those were relaxed by a learned potential and then loosely by DFT, which in a few left the potential's cell as it was.", "In our tests the cohesive energies of 22 transition metals missed by 0.4 eV per atom on average, and a compound carries its elements' errors in proportion.", "The formation energy leaves out zero-point energy, which matters with so much hydrogen.", "An organic compound can lie far above the hull and still keep, since its bonds change only over high barriers.", "The groups are judged by their atoms' distances, and leave out bonds to metals.", "A label such as C1 counts that element's sites, in the structure's order.", "The formation energy is relative to fcc Cu, graphite, N₂ molecules, H₂ molecules and Cl₂ molecules.", "Our list of phases has no other structure of this formula, so none was compared.", "r²SCAN binds monovalent Cu in halides too weakly against divalent Cu and the metal, by 0.3 to 0.5 eV for each Cu atom in our tests against measurement. So it makes the real CuCl, CuBr and CuI unstable, and halides with less Cu too stable.", "r²SCAN+rVV10 puts Cu's and Ag's filled d levels too high, so such a compound's gap is typically 0.6 to 1.1 eV too narrow, and can close."], "values": {"formation_energy_eV_per_atom": -0.185, "energy_above_hull_meV_per_atom": 254, "cohesive_energy_eV_per_atom": 4.27, "band_gap_eV": 2.94, "gap_is_direct": false, "least_direct_gap_eV": 3.14, "density_g_per_cm3": 2.41, "volume_Å3_per_atom": 12.05, "magnetic_order": "none", "covalent_groups_of_non_metals_per_formula_unit": {"C2H3N": 1}, "dimensions_of_bonding": 1, "is_polar": false, "nearest_neighbours_Å": {"C–H": 1.09, "C–N": 1.16, "Cu–N": 1.85, "Cu–Cl": 2.38}, "neighbours": {"Cu": "1 N at 1.85 Å and 3 Cl (2 at 2.38 and 1 at 2.39 Å) [CuNCl₃ tetrahedron, angles 98 to 122°]", "C1": "3 H at 1.09 Å and 1 C at 1.44 Å", "C2": "1 N at 1.16 Å and 1 C at 1.44 Å (N–C–C 179°)", "N": "1 C at 1.16 Å and 1 Cu at 1.85 Å (C–N–Cu 178°)", "H1 and H2": "1 C at 1.09 Å", "Cl": "3 Cu (2 at 2.38 and 1 at 2.39 Å)"}, "shortest_distances_of_other_pairs_Å": {"Cu–Cu": 3.14}, "lowest_mixture_of_other_formulas": [{"formula": "NH4Cl", "space_group": "P-43m", "share_of_atoms": 0.562, "formation_energy_eV_per_atom": -0.706, "structure_is_from": "the Materials Project"}, {"formula": "C", "share_of_atoms": 0.25}, {"formula": "Cu", "share_of_atoms": 0.102}, {"formula": "Cu3Cl4", "space_group": "I-42m", "share_of_atoms": 0.055, "formation_energy_eV_per_atom": -0.725, "structure_is_from": "OQMD"}, {"formula": "N2", "space_group": "P4_2/mnm", "share_of_atoms": 0.031, "formation_energy_eV_per_atom": -0.047, "structure_is_from": "the Materials Project"}], "energy_above_that_mixture_meV_per_atom": 254}, "measured": ["The calculation began from the structure of COD 2000781 (Jones, Acta Crystallographica C, 1992, doi:10.1107/S0108270191013926).", "Measured: volume 13.11 Å³/atom (diffraction)."], "structure": {"cell": {"a": 8.479, "b": 3.805, "c": 11.948}, "sites": [["Cu", "4c", 0.1189, 0.25, 0.0618], ["C", "4c", 0.1307, 0.25, 0.3564], ["C", "4c", 0.4653, 0.25, 0.1171], ["N", "4c", 0.3329, 0.25, 0.094], ["H", "4c", 0.2009, 0.25, 0.4331], ["H", "8d", 0.1606, 0.0195, 0.3067], ["Cl", "4c", 0.0231, 0.25, 0.874]], "relaxed_in": "r²SCAN+rVV10", "before_relaxation": {"source": "a measured one from the Crystallography Open Database", "space_group": "Pnma", "cell": {"a": 8.545, "b": 3.869, "c": 12.692}, "sites": [["Cu", "4c", 0.1095, 0.25, 0.058], ["C", "4c", 0.1205, 0.25, 0.3504], ["C", "4c", 0.4579, 0.25, 0.1175], ["N", "4c", 0.3304, 0.25, 0.0915], ["H", "4c", 0.2019, 0.25, 0.4008], ["H", "8d", 0.1382, 0.0991, 0.3026], ["Cl", "4c", 0.0256, 0.25, 0.877]]}}, "notes_on_the_results": {"notes": ["DFT reaches this structure both by itself and after a learned potential has taken the relaxation's first steps. No distortion of lower symmetry was looked for, except any that an order of spins or orbitals brings, so the crystal may be unstable against one.", "Its volume ends 8% smaller than in the measured structure from which it began. The calculation leaves out thermal and zero-point expansion.", "Through its 1 N and 3 Cl, Cu shares edges with 2 Cu, and corners with 2 Cu (Cu–Cl–Cu 106°). That count leaves out C.", "The strongest bonds, judged by their lengths, form chains, and the shortest contact between those is N–H at 2.72 Å. Between atoms other than H it is C–N at 3.43 Å.", "The relaxed crystal is itself among the listed phases, and the Materials Project or the COD lists a sample in its space group.", "No moments survive from a start with parallel spins.", "The band gap is indirect, from the zone-boundary point k = (0.5, 0, 0) to the zone-boundary point k = (0, 0.5, 0.5). The least direct gap lies at a point near k = (0.39, 0, 0). Here k is in the reciprocal axes of the conventional cell."]}, "run_times": {"relaxation_and_ground_state": ["The learned potential PET-MAD, first guess at the structure, which DFT may not use (32 atoms): 22 s on 4 vCPUs (AMD EPYC).", "r²SCAN+rVV10 single point, 2 runs (32 atoms, 24 k-points, spin-polarised): 11 to 12 s each on 16 vCPUs (AMD EPYC).", "r²SCAN+rVV10 relaxation, 4 runs (32 atoms): from 13 s (16 k-points, 5 steps) to 23 s (24 k-points, 11 steps) on 16 vCPUs (AMD EPYC), summing to 67 s.", "r²SCAN+rVV10 single point with band energies, 3 runs (32 atoms, 24 k-points): from 9 s (bands at 14 k-points) to 12 s (bands at 18 k-points) on 16 vCPUs (AMD EPYC), summing to 31 s.", "Together these used 34 vCPU-minutes."]}}